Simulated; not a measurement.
{"formula": "Sc5MgGa3", "space_group": "P6_3/mcm", "property": "electric field gradients and quadrupole couplings", "method": {"name": "r²SCAN", "program": "dft", "known_error": "In our tests on 74 crystals, none a known magnet or with a U, 83 quadrupole couplings lay typically 10% from the measured ones, but small ones can be far off, and in four salts with nearly degenerate d orbitals Fe's Mössbauer splittings were mostly 1.6 to 3 times too large."}, "notes": ["The gradients are for atoms at rest. Vzz is the tensor's principal value of largest size. A coupling is the size of eQVzz/h, for the isotope's tabulated quadrupole moment Q (Stone, IAEA, INDC(NDS)-0833, 2021). A site's number counts its element's sites in the structure's order."], "caution": "Some of these results are doubtful; see the notes after them.", "structure": {"cell": {"a": 8.32, "c": 6.015}, "sites": [["Sc", "4d", "1/3", "2/3", 0], ["Sc", "6g", 0.3177, 0, 0.25], ["Mg", "2b", 0, 0, 0], ["Ga", "6g", 0.6516, 0, 0.25]], "relaxed_in": "r²SCAN", "starting_structure": "a calculated one from the Open Quantum Materials Database"}, "values": {"sites": {"Sc1": {"Vzz_1e21_V_per_m2": -0.61, "asymmetry": 0.23, "isotope": "45Sc", "quadrupole_coupling_size_MHz": 3.23, "highest_NQR_line_MHz": 0.689}, "Sc2": {"Vzz_1e21_V_per_m2": -1.9, "asymmetry": 0.24, "isotope": "45Sc", "quadrupole_coupling_size_MHz": 10.1, "highest_NQR_line_MHz": 2.15}, "Mg": {"Vzz_1e21_V_per_m2": -0.66, "asymmetry": 0.14, "isotope": "25Mg", "quadrupole_coupling_size_MHz": 3.2, "highest_NQR_line_MHz": 0.956}, "Ga": {"Vzz_1e21_V_per_m2": -3.76, "asymmetry": 0.29, "Vzz_axis": "at right angles to c", "isotope": "69Ga", "quadrupole_coupling_size_MHz": 15.6, "highest_NQR_line_MHz": 7.89}}}, "ground_state": {"method": "r²SCAN", "program": "dft", "energy_above_hull_meV_per_atom": 7, "magnetic_order": "antiferromagnetic", "kind_of_order_is_decided_in_this_method": false}, "notes_on_the_results": {"notes": ["By Löwdin's projections, Ga's p orbital along the axis of Vzz holds 1.04 electrons, and the two across it 1.00 each on average. These counts move charge from anions to cations, so they compare only between sites with like neighbours, and to about 0.03 electron. In our tests an imbalance of under 0.2 electron followed the gradient poorly.", "At Sc1, Sc2 and Mg, a coarser mesh of k-points may change the gradient by up to a quarter, or by 0.04 × 10²¹ V/m² where it is small.", "The gradients are those of the magnetic state, whose order, uneven filling of the orbitals or slight distortion can give a site a gradient or an asymmetry that the structure's symmetry forbids. Where it makes a site's atoms differ, the largest is given. Vzz runs from −3.76 to −3.31 at Ga and from −1.90 to −1.54 at Sc2. An NQR line leaves out the hyperfine field of that order, which would split it.", "The remaining notes are on the crystal's structure and ground state.", "The magnetic order is undecided, since the lowest states are too close to rank with confidence. DFT often gives a metal weak moments that the real one lacks, so this one's may not be real.", "In its magnetic order, a distortion strains the crystal by up to 0.3% and shifts atoms by up to 0.02 Å, which is averaged out in the structure that is given."]}, "run_times": {"this_property": ["r²SCAN single point with electric field gradients, 2 runs (36 atoms, spin-polarised): 78 s (105 k-points) and 1.8 min (140 k-points) on 16 vCPUs (AMD EPYC).", "r²SCAN single point (36 atoms, 144 k-points, spin-polarised): 2.7 min on 16 vCPUs (AMD EPYC).", "Together these used 93 vCPU-minutes."]}}